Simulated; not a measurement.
{"formula": "CuGaO2", "space_group": "R-3m", "property": "point defect", "of": {"defect": "Ga vacancy"}, "method": {"name": "r²SCAN supercell at one k-point, searched from several starting structures in PBEsol, corrected for its size, and set against HSE06's band edges", "program": "VASP 6.6.1, with our DFT code for the band edges and the permittivity, and pydefect 0.10.1 for the correction", "known_error": "This sort of defect wasn't checked systematically, but donors' levels deeper than 0.1 eV were 0.4 eV from measured ones on average, and anion vacancies' 0.6 eV; formation energies were 0.5 eV off for Schottky and Frenkel pairs, nearly all in halides, and a like calculation of neutral oxygen vacancies was 0.8 eV off."}, "notes": ["Charges from +1 to −3 were calculated, in a supercell of 80 atoms whose images lie 10.3 Å apart. There, at one mean-value k-point, away from Γ, VASP relaxed 21 defect structures with PBEsol, and then, with r²SCAN, the best at each charge that the defect held. A relaxation stops, often at its first step in the second functional, once it is predicted to gain under 4 meV more in the first or 8 meV in the second, and that gain is counted. One that runs out of steps may have up to 50 meV left. The size correction (after Kumagai and Oba) uses a static permittivity of 6.9 to 11.3 by axis.", "At a charge of −1 or above, the vacancy's holes can bond the anions around it in many ways. So further starting structures brought those anions together, or moved one towards the empty site. The most promising new structures, if any, were also relaxed in r²SCAN, and count where it finds them clearly lower. A still lower one isn't ruled out.", "The remaining notes are on the crystal's structure and ground state.", "r²SCAN puts Cu's and Ag's filled d levels too high, so such a compound's gap is typically 0.8 to 1.5 eV too narrow, and can close."], "caution": "Some of these results are doubtful; see the notes after them.", "values": {"host_band_gap_eV": 2.45, "stable_charges": [0, -1, -2, -3], "further_charges_may_be_stable": true, "transition_levels": [{"charges": "0/-1", "above_valence_band_eV": null, "below_conduction_band_eV": null}, {"charges": "-1/-2", "above_valence_band_eV": 0.45, "below_conduction_band_eV": 2.0}, {"charges": "-2/-3", "above_valence_band_eV": 0.8, "below_conduction_band_eV": 1.65}], "formation_energy_with_fermi_level_at_valence_band_top_eV": {"0": null, "-1": 5.21, "-2": 5.66, "-3": 6.46}, "formation_energy_with_fermi_level_in_mid_gap_eV": 2.78, "growth_for_these_energies": {"favours_the_defect": "most", "chemical_potentials_from_elements_at_0_K_eV": {"Ga": -3.05}, "in_equilibrium_with": ["solid CuO from the Materials Project", "solid Ga₂O₃ from the Materials Project"]}, "opposite_growth": {"chemical_potentials_from_elements_at_0_K_eV": {"Ga": -2.76}, "in_equilibrium_with": ["elemental Cu", "solid Ga₂O₃ from the Materials Project"], "adds_to_formation_energy_eV": 0.3}, "unpaired_electrons": {"-1": 2, "-2": 1, "-3": 0}}, "structure": {"cell": {"a": 2.966, "c": 17.149}, "sites": [["Cu", "3a", 0, 0, 0], ["Ga", "3b", 0, 0, 0.5], ["O", "6c", 0, 0, 0.1079]], "relaxed_in": "r²SCAN", "starting_structure": "a calculated one from the Materials Project"}, "ground_state": {"method": "r²SCAN", "program": "our DFT code", "energy_above_hull_meV_per_atom": 0, "magnetic_order": "none"}, "notes_on_the_results": {"notes": ["Aligned by the mean electrostatic potential, HSE06's valence-band top lies 0.83 eV below r²SCAN's, and its conduction-band bottom 0.31 eV above r²SCAN's, whose gap is 1.31 eV with the supercell's settings. Unless it is said below, a deep level stays put while those edges move, so its depth changes by that edge's shift.", "The level (0/−1) isn't given: a further hole may well be held like the one before it, but this method can't show how deeply. It isn't known whether the defect can turn positive. At a charge of −1 and −2 the hole has a wide orbital made of the band's own states, so that hole's energy is counted from the valence-band top, and moves with it from r²SCAN to HSE06.", "At a charge of −3, its 6 nearest O (at first 1.99 Å away) move about 0.2 Å outwards. At a charge of −2, with one unpaired electron, its 6 nearest O (at first 1.99 Å away) move about 0.2 Å outwards. At a charge of −1, with two unpaired electrons, its 6 nearest O (at first 1.99 Å away) move about 0.2 Å outwards.", "The following capture's numbers are only for information, and aren't settled, since a carrier has a wide orbital, which so small a cell confines. At a charge of −2 the defect can capture an electron from the conduction-band bottom, which frees 1.65 eV. The atoms then move, by 0.4 amu^½ Å in mass-weighted distance, and give 0.15 eV to phonons, so the emission peaks at 1.50 eV. Of that relaxation, 0.14 eV is the correction for the cell's size, mostly for the ions' polarisation beyond it. The motion and its forces are only those within the cell. They relax too little within the cell for the phonons' energy to be told from noise, but by a classical estimate the band is 0.21 eV wide at half its height at 300 K. As it came, that energy is 76 meV, for a Huang–Rhys factor of 2.0, which is only for information. The two states' parabolas cross 3.7 eV up, which is the classical barrier to capture without light. Any error in HSE06's gap passes into these energies.", "With the Fermi level at the valence-band top, Cu on Ga's site and a distant vacancy of Cu together cost 2.9 eV less, so there this vacancy may turn into such a pair.", "These numbers aren't settled, and are only for information. With the Fermi level at the valence-band top, the formation energy came out at 4.96 eV or less at a charge of 0. A bound isn't a run's energy, but that of the next charge with a weakly bound carrier added.", "O₂ is taken as no richer than at 1000 K and 1 bar, and all else is at 0 K. With the Fermi level less than 0.30 eV below the conduction-band bottom its energy is below zero, so it would form until it had pushed the Fermi level back.", "The size correction reaches 2.5 eV, so the energy at a charge of −3 is less sure. Each charge's spin was chosen at a k-point that splits degenerate levels, and in PBEsol unless another came close there, so a higher one may be the true one. HSE06 often makes so wide a gap too narrow, by a few tenths of an eV or, in the widest, by over 2 eV, so levels may lie further from one edge or both than is given, and one just inside the true gap may be missed. The edges' error also passes into the formation energies of charged states, and of those with a shallow or localised carrier."]}, "run_times": {"this_property": ["Our DFT code, r²SCAN single point (4 atoms, 256 k-points): 2 s on 4 vCPUs (AMD EPYC).", "Our DFT code, HSE06 single point with band energies (4 atoms, 432 k-points, bands at 2 k-points): 19 s on 16 vCPUs (AMD EPYC).", "Our DFT code, r²SCAN single point with band energies (4 atoms, 400 k-points, bands at 4 k-points): 3 s on 4 vCPUs (AMD EPYC).", "Our DFT code, r²SCAN DFPT Γ-point phonons, permittivity and Born charges with their ground state (4 atoms, 432 k-points, further k-points of its own for the field's response): 21 s on 4 vCPUs (AMD EPYC).", "pydefect, finite-size charge corrections, 28 runs: 1 to 4 s each on 4 vCPUs (AMD EPYC), summing to 68 s.", "Its runs, timed or not, include those on the perfect crystal, and any on an element, but not those behind its hull of competing phases."]}}